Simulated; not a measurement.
{"material": "W(110) on LiYF₄(112) (scheelite structure)", "family": "metal films on oxides and halides", "design": {"metal": "W(110)", "substrate": "LiYF4(112)"}, "interface": "W(110) on LiYF₄(112) (scheelite structure)", "metal_structure": "bcc", "model": "A clean film on a clean face, at 0 K. It is strained to a common cell with at least six of its atoms to a layer, and never to a smaller one or a multiple of that, even where the two lattices match, so it usually meets the face at many different sites. The work of adhesion is the work to part them, or twice the metal's surface energy if that is less. The contact angle follows from it by the Young–Dupré equation.", "method": "r²SCAN+rVV10 with PAW at 450 eV, in the DFT code. The learned potential PET-MAD searched for the face's reconstruction and the film's placing, and DFT relaxed the lowest that it found, with the ceramic's lower half held and the film's outer layers rigid. There is no dipole correction. Each material's crystal and surface energy, and an insulator's band edges, were calculated once beforehand, and aren't among this design's timed runs.", "check_against_measurements": {"summary": "The work of adhesion was compared with published wetting, mostly read at second hand (Harding 1970, Ogino 1973, Li 1992, Gladkikh 2015, and others). Nearly all is of liquid drops, whose works were divided by 0.78, the median ratio of the liquids' measured tensions to the calculated surface energies. On 46 pairs, changes were 0.73 J/m² off, against 0.84 for predicting none, but changes of substrate alone were no better than predicting none, and Fe, Co and Ni on silica came out about 1 J/m² too low. So the least change is supported only for a change of metal. A single contact angle, fitted to all pairs, does better, at 0.60. Pairs that reacted in the laboratory were left out, though some are allowed here, such as Ti on MgO. The angle was not scored, and the height and the barrier are unchecked. Three pairs that were found later, on Y₂O₃ and BaTiO₃, were missed by 0.4 to 0.6 J/m², and leave those figures nearly as they are. Only 16 of the listed crystals were compared, so the rest are unchecked, as are films of Sb, Bi and compounds.", "properties": {"work of adhesion": {"bar": "missed, with an error in a change of 0.73 J/m² where at most 0.45 was allowed, and 73% of signs right where 80% were needed", "least_change_taken_as_resolved": "0.8 J/m²"}}, "failed": {"a work of adhesion's change between two substrates": "an error in a change of 0.68 J/m², against a bar of 0.45 and 0.60 for predicting no change"}}, "work_of_adhesion_J_per_m2": 0.71, "work_to_part_J_per_m2": 0.71, "work_to_part_before_sides_relax_J_per_m2": 1.19, "work_to_part_by_PET_MAD_J_per_m2": 0.34, "given_back_as_sides_relax_J_per_m2": {"film": 0.1, "ceramic": 0.37}, "contact_angle_degrees": 145, "metal_surface_energy_J_per_m2": 3.91, "ceramic_surface_energy_mean_of_both_faces_J_per_m2": 0.75, "first_layer_above_highest_ceramic_atom_angstrom": 2.04, "first_layer_to_nearest_ceramic_atom": {"W–F": {"least_angstrom": 2.15, "mean_angstrom": 2.79, "film_atoms": 19, "film_atoms_near_the_least": 8, "near_means_within_angstrom": 0.35}, "W–Li": {"least_angstrom": 3.32, "mean_angstrom": 3.79, "film_atoms": 19, "film_atoms_near_the_least": 12, "near_means_within_angstrom": 0.35}, "W–Y": {"least_angstrom": 3.29, "mean_angstrom": 3.78, "film_atoms": 19, "film_atoms_near_the_least": 6, "near_means_within_angstrom": 0.35}}, "in_the_top_angstrom_of_a_cell_of_the_bare_face": "4 F", "area_angstrom2": 140.8, "film_principal_strains": [0.0407, 0.0075], "angle_as_laid_between_film_shortest_in_plane_bond_and_face_shortest_repeat_degrees": 32.7, "k_mesh": [3, 2, 1], "electron_barrier_with_HSE06_edges_eV": 3.83, "ceramic_HSE06_gap_on_its_mesh_eV": 10.41, "barrier_range_over_the_middle_atoms_eV": 0.74, "barrier_definition": "The bulk's HSE06 conduction edge, lined up on the electrostatic potential at the slab's middle atoms, less the slab's r²SCAN+rVV10 Fermi level. The range is the span of those atoms' line-ups. That span is between single sites of a thin, relaxed slab, and isn't the mean's error. In 173 test designs the innermost atoms alone moved the mean by at most about 0.25 eV.", "bulk_HSE06_and_r2SCAN_edges_seconds_on_16_CPUs": 134, "crystals": ["LiYF₄ is indexed in I41/a, with a = 5.135 Å, c = 10.692 Å, as DFT relaxed it. It started from the Crystallography Open Database's entry 2001129, which PET-MAD relaxed first."], "structure_relaxed_by_PET_MAD": {"cell_angstrom": [[-7.261, 6.462, 0.0], [-7.261, -12.925, 0.0], [0.0, 0.0, 28.001]], "elements": ["F", "F", "F", "F", "F", "F", "F", "F", "F", "F", "F", "F", "Li", "Li", "Li", "Li", "Li", "Li", "Y", "Y", "Y", "Y", "Y", "Y", "F", "F", "F", "F", "F", "F", "F", "F", "F", "F", "F", "F", "F", "F", "F", "F", "F", "F", "F", "F", "F", "F", "F", "F", "Li", "Li", "Li", "Li", "Li", "Li", "Y", "Y", "Y", "Y", "Y", "Y", "F", "F", "F", "F", "F", "F", "F", "F", "F", "F", "F", "F", "F", "F", "F", "F", "F", "F", "F", "F", "F", "F", "F", "F", "Li", "Li", "Li", "Li", "Li", "Li", "Y", "Y", "Y", "Y", "Y", "Y", "F", "F", "F", "F", "F", "F", "F", "F", "F", "F", "F", "F", "W", "W", "W", "W", "W", "W", "W", "W", "W", "W", "W", "W", "W", "W", "W", "W", "W", "W", "W", "W", "W", "W", "W", "W", "W", "W", "W", "W", "W", "W", "W", "W", "W", "W", "W", "W", "W", "W", "W", "W", "W", "W", "W", "W", "W", "W", "W", "W", "W", "W", "W", "W", "W", "W", "W", "W", "W", "W", "W", "W", "W", "W", "W", "W", "W", "W", "W", "W", "W", "W", "W", "W", "W", "W", "W", "W"], "positions_angstrom": [[-8.459, -5.653, 5.5], [-1.198, 0.809, 5.5], [-8.459, 0.809, 5.5], [-12.896, -5.433, 5.938], [-5.635, 1.029, 5.938], [-5.635, -5.433, 5.938], [-10.982, -1.295, 5.834], [-10.982, -7.757, 5.834], [-3.721, -1.295, 5.834], [-7.106, -8.415, 6.214], [-7.106, 4.51, 6.214], [-7.106, -1.952, 6.214], [-5.363, -7.232, 6.499], [-12.624, -7.232, 6.499], [-5.363, -0.77, 6.499], [-10.995, -4.193, 6.659], [-3.734, 2.269, 6.659], [-3.734, -4.193, 6.659], [-9.093, -0.933, 6.69], [-9.093, -7.395, 6.69], [-1.832, -0.933, 6.69], [-7.234, -4.217, 6.705], [-7.234, -10.68, 6.705], [-7.234, 2.245, 6.705], [-9.295, -3.234, 6.669], [-9.295, -9.696, 6.669], [-2.033, -3.234, 6.669], [-12.498, -3.502, 7.533], [-5.236, 2.961, 7.533], [-5.236, -3.502, 7.533], [-10.359, -5.683, 7.56], [-3.098, 0.779, 7.56], [-10.359, 0.779, 7.56], [-7.612, -6.054, 7.892], [-7.612, -12.516, 7.892], [-7.612, 0.409, 7.892], [-5.026, -7.472, 8.483], [-12.287, -7.472, 8.483], [-5.026, -1.01, 8.483], [-9.491, -1.293, 8.842], [-9.491, -7.755, 8.842], [-2.23, -1.293, 8.842], [-7.491, -3.393, 8.804], [-7.491, -9.855, 8.804], [-7.491, 3.07, 8.804], [-10.683, -3.844, 9.544], [-3.422, 2.619, 9.544], [-3.422, -3.844, 9.544], [-9.077, -2.888, 9.684], [-9.077, -9.35, 9.684], [-1.815, -2.888, 9.684], [-7.261, -6.119, 9.683], [-7.261, -12.582, 9.683], [-7.261, 0.343, 9.683], [-5.446, -9.35, 9.684], [-5.446, 3.574, 9.684], [-5.446, -2.888, 9.684], [-10.892, -6.119, 9.683], [-3.631, 0.343, 9.683], [-3.631, -6.119, 9.683], [-12.912, -5.154, 9.825], [-5.655, 1.293, 9.9], [-5.66, -5.147, 9.892], [-8.845, -5.697, 10.625], [-1.558, 0.92, 10.525], [-8.934, 0.794, 10.61], [-6.841, -7.725, 10.561], [-6.797, 5.201, 10.599], [-6.9, -1.319, 10.547], [-11.377, -1.487, 10.948], [-11.264, -8.004, 10.863], [-4.055, -1.516, 10.881], [-8.892, -3.055, 11.606], [-8.721, -9.431, 11.582], [-8.492, 3.334, 11.589], [-5.965, -9.83, 11.811], [-5.705, 3.171, 11.896], [-5.93, -3.257, 11.944], [-11.125, -5.561, 11.839], [-3.757, 1.03, 11.894], [-3.884, -5.28, 11.982], [-6.9, -12.319, 12.698], [-7.186, 0.605, 12.469], [-7.002, -5.882, 12.679], [-12.567, -4.856, 12.768], [-5.457, 1.338, 12.678], [-5.456, -4.806, 12.862], [-10.784, -1.953, 12.667], [-10.785, -8.35, 12.628], [-3.606, -1.396, 12.722], [-9.16, -5.04, 12.743], [-9.001, -11.398, 12.68], [-9.145, 1.581, 12.798], [-7.249, -1.619, 12.721], [-7.16, -8.106, 12.704], [-7.081, 4.766, 12.752], [-9.341, -0.773, 12.932], [-9.256, -7.255, 13.04], [-1.833, -0.702, 12.65], [-5.152, -8.273, 13.676], [-12.26, -7.705, 13.613], [-5.247, -0.75, 13.326], [-10.903, -3.933, 13.636], [-3.215, 3.004, 13.634], [-2.912, -2.91, 13.65], [-7.927, -3.532, 13.78], [-7.708, -9.903, 13.834], [-7.306, 2.767, 13.877], [-7.614, 4.708, 16.053], [-6.038, 2.28, 15.928], [-4.5, -0.14, 15.892], [-2.961, -2.539, 15.756], [-8.732, 1.568, 16.048], [-7.162, -0.738, 16.013], [-5.621, -3.157, 15.993], [-4.108, -5.494, 15.966], [-9.799, -1.365, 15.969], [-8.291, -3.758, 15.89], [-6.783, -6.174, 15.944], [-5.24, -8.453, 15.836], [-10.966, -4.441, 15.797], [-9.453, -6.891, 15.88], [-7.957, -9.289, 15.919], [-6.37, -11.696, 15.98], [-12.209, -7.556, 15.751], [-3.372, 2.897, 15.77], [-1.872, 0.511, 15.968], [0.308, -0.247, 18.067], [-5.424, 3.816, 18.024], [-3.927, 1.442, 18.051], [-2.411, -0.93, 18.084], [-8.149, 3.156, 18.11], [-6.569, 0.782, 18.082], [-5.033, -1.619, 18.061], [-3.544, -3.988, 18.082], [-9.28, 0.074, 18.099], [-7.746, -2.295, 18.086], [-6.237, -4.668, 18.074], [-4.695, -7.057, 18.067], [-10.43, -2.98, 18.033], [-8.919, -5.363, 18.029], [-7.36, -7.741, 18.046], [-5.823, -10.116, 18.034], [-11.553, -6.04, 18.028], [-10.061, -8.412, 18.005], [-8.532, -10.783, 18.048], [-7.555, 4.678, 20.265], [-6.026, 2.297, 20.265], [-4.498, -0.084, 20.265], [-2.969, -2.465, 20.265], [-8.702, 1.617, 20.265], [-7.173, -0.764, 20.265], [-5.644, -3.145, 20.265], [-4.116, -5.526, 20.265], [-9.848, -1.444, 20.265], [-8.32, -3.825, 20.265], [-6.791, -6.206, 20.265], [-5.262, -8.587, 20.265], [-10.995, -4.505, 20.265], [-9.466, -6.886, 20.265], [-7.937, -9.267, 20.265], [-6.409, -11.648, 20.265], [-12.141, -7.566, 20.265], [-3.351, 2.977, 20.265], [-1.822, 0.596, 20.265], [0.279, -0.254, 22.501], [-5.453, 3.828, 22.501], [-3.924, 1.447, 22.501], [-2.396, -0.934, 22.501], [-8.128, 3.147, 22.501], [-6.6, 0.766, 22.501], [-5.071, -1.614, 22.501], [-3.542, -3.995, 22.501], [-9.275, 0.086, 22.501], [-7.746, -2.295, 22.501], [-6.218, -4.676, 22.501], [-4.689, -7.056, 22.501], [-10.421, -2.975, 22.501], [-8.893, -5.356, 22.501], [-7.364, -7.736, 22.501], [-5.835, -10.117, 22.501], [-11.568, -6.036, 22.501], [-10.039, -8.417, 22.501], [-8.511, -10.798, 22.501]]}, "structure_relaxed_by_DFT": {"cell_angstrom": [[-7.261, 6.462, 0.0], [-7.261, -12.925, 0.0], [0.0, 0.0, 28.001]], "elements": ["F", "F", "F", "F", "F", "F", "F", "F", "F", "F", "F", "F", "Li", "Li", "Li", "Li", "Li", "Li", "Y", "Y", "Y", "Y", "Y", "Y", "F", "F", "F", "F", "F", "F", "F", "F", "F", "F", "F", "F", "F", "F", "F", "F", "F", "F", "F", "F", "F", "F", "F", "F", "Li", "Li", "Li", "Li", "Li", "Li", "Y", "Y", "Y", "Y", "Y", "Y", "F", "F", "F", "F", "F", "F", "F", "F", "F", "F", "F", "F", "F", "F", "F", "F", "F", "F", "F", "F", "F", "F", "F", "F", "Li", "Li", "Li", "Li", "Li", "Li", "Y", "Y", "Y", "Y", "Y", "Y", "F", "F", "F", "F", "F", "F", "F", "F", "F", "F", "F", "F", "W", "W", "W", "W", "W", "W", "W", "W", "W", "W", "W", "W", "W", "W", "W", "W", "W", "W", "W", "W", "W", "W", "W", "W", "W", "W", "W", "W", "W", "W", "W", "W", "W", "W", "W", "W", "W", "W", "W", "W", "W", "W", "W", "W", "W", "W", "W", "W", "W", "W", "W", "W", "W", "W", "W", "W", "W", "W", "W", "W", "W", "W", "W", "W", "W", "W", "W", "W", "W", "W", "W", "W", "W", "W", "W", "W"], "positions_angstrom": [[-8.459, -5.653, 5.5], [-1.198, 0.809, 5.5], [-8.459, 0.809, 5.5], [-12.896, -5.433, 5.938], [-5.635, 1.029, 5.938], [-5.635, -5.433, 5.938], [-10.982, -1.295, 5.834], [-10.982, -7.757, 5.834], [-3.721, -1.295, 5.834], [-7.106, -8.415, 6.214], [-7.106, 4.51, 6.214], [-7.106, -1.952, 6.214], [-5.363, -7.232, 6.499], [-12.624, -7.232, 6.499], [-5.363, -0.77, 6.499], [-10.995, -4.193, 6.659], [-3.734, 2.269, 6.659], [-3.734, -4.193, 6.659], [-9.093, -0.933, 6.69], [-9.093, -7.395, 6.69], [-1.832, -0.933, 6.69], [-7.234, -4.217, 6.705], [-7.234, -10.68, 6.705], [-7.234, 2.245, 6.705], [-9.295, -3.234, 6.669], [-9.295, -9.696, 6.669], [-2.033, -3.234, 6.669], [-12.498, -3.502, 7.533], [-5.236, 2.961, 7.533], [-5.236, -3.502, 7.533], [-10.359, -5.683, 7.56], [-3.098, 0.779, 7.56], [-10.359, 0.779, 7.56], [-7.612, -6.054, 7.892], [-7.612, -12.516, 7.892], [-7.612, 0.409, 7.892], [-5.026, -7.472, 8.483], [-12.287, -7.472, 8.483], [-5.026, -1.01, 8.483], [-9.491, -1.293, 8.842], [-9.491, -7.755, 8.842], [-2.23, -1.293, 8.842], [-7.491, -3.393, 8.804], [-7.491, -9.855, 8.804], [-7.491, 3.07, 8.804], [-10.683, -3.844, 9.544], [-3.422, 2.619, 9.544], [-3.422, -3.844, 9.544], [-9.077, -2.888, 9.684], [-9.077, -9.35, 9.684], [-1.815, -2.888, 9.684], [-7.261, -6.119, 9.683], [-7.261, -12.582, 9.683], [-7.261, 0.343, 9.683], [-5.446, -9.35, 9.684], [-5.446, 3.574, 9.684], [-5.446, -2.888, 9.684], [-10.892, -6.119, 9.683], [-3.631, 0.343, 9.683], [-3.631, -6.119, 9.683], [-12.911, -5.149, 9.775], [-5.654, 1.298, 9.852], [-5.659, -5.149, 9.848], [-8.854, -5.714, 10.588], [-1.564, 0.931, 10.481], [-8.935, 0.826, 10.535], [-6.852, -7.728, 10.5], [-6.785, 5.202, 10.585], [-6.894, -1.325, 10.498], [-11.388, -1.485, 10.937], [-11.257, -7.998, 10.848], [-4.022, -1.537, 10.838], [-8.83, -3.09, 11.538], [-8.72, -9.448, 11.538], [-8.463, 3.321, 11.556], [-5.974, -9.824, 11.788], [-5.695, 3.174, 11.878], [-5.93, -3.269, 11.908], [-11.146, -5.529, 11.81], [-3.759, 1.066, 11.848], [-3.885, -5.29, 11.942], [-6.911, -12.292, 12.658], [-7.189, 0.608, 12.36], [-7.014, -5.867, 12.618], [-12.566, -4.823, 12.795], [-5.462, 1.316, 12.655], [-5.464, -4.808, 12.842], [-10.855, -1.909, 12.716], [-10.815, -8.337, 12.629], [-3.579, -1.437, 12.672], [-9.172, -5.012, 12.703], [-9.01, -11.398, 12.676], [-9.131, 1.575, 12.748], [-7.239, -1.608, 12.692], [-7.203, -8.089, 12.634], [-7.091, 4.764, 12.758], [-9.339, -0.774, 12.813], [-9.276, -7.237, 12.988], [-1.831, -0.7, 12.554], [-5.242, -8.222, 13.654], [-12.281, -7.664, 13.578], [-5.226, -0.752, 13.15], [-10.873, -3.865, 13.591], [-3.201, 3.024, 13.626], [-2.888, -2.922, 13.592], [-7.964, -3.513, 13.759], [-7.764, -9.822, 13.815], [-7.262, 2.683, 13.856], [-7.604, 4.727, 16.022], [-6.047, 2.283, 15.892], [-4.526, -0.128, 15.845], [-2.961, -2.507, 15.749], [-8.738, 1.582, 16.01], [-7.166, -0.744, 15.985], [-5.618, -3.124, 15.944], [-4.116, -5.469, 15.92], [-9.817, -1.336, 15.941], [-8.289, -3.741, 15.878], [-6.777, -6.125, 15.929], [-5.239, -8.489, 15.848], [-10.987, -4.405, 15.799], [-9.453, -6.86, 15.868], [-7.948, -9.29, 15.912], [-6.422, -11.708, 15.951], [-12.182, -7.562, 15.76], [-3.397, 2.944, 15.768], [-1.858, 0.508, 15.943], [0.301, -0.238, 18.039], [-5.433, 3.836, 17.999], [-3.933, 1.457, 18.004], [-2.421, -0.924, 18.048], [-8.146, 3.166, 18.07], [-6.574, 0.794, 18.046], [-5.048, -1.599, 18.023], [-3.554, -3.976, 18.038], [-9.287, 0.089, 18.054], [-7.749, -2.287, 18.054], [-6.23, -4.657, 18.034], [-4.702, -7.041, 18.031], [-10.433, -2.971, 18.006], [-8.924, -5.349, 18.0], [-7.367, -7.722, 18.021], [-5.832, -10.101, 18.009], [-11.563, -6.024, 17.998], [-10.059, -8.401, 17.98], [-8.539, -10.772, 18.021], [-7.56, 4.692, 20.228], [-6.031, 2.311, 20.228], [-4.502, -0.07, 20.228], [-2.974, -2.451, 20.228], [-8.706, 1.63, 20.228], [-7.178, -0.75, 20.228], [-5.649, -3.131, 20.228], [-4.12, -5.512, 20.228], [-9.853, -1.431, 20.228], [-8.324, -3.812, 20.228], [-6.795, -6.192, 20.228], [-5.267, -8.573, 20.228], [-10.999, -4.492, 20.228], [-9.471, -6.873, 20.228], [-7.942, -9.253, 20.228], [-6.413, -11.634, 20.228], [-12.146, -7.553, 20.228], [-3.356, 2.991, 20.228], [-1.827, 0.61, 20.228], [0.275, -0.24, 22.463], [-5.458, 3.841, 22.463], [-3.929, 1.46, 22.463], [-2.4, -0.92, 22.463], [-8.133, 3.161, 22.463], [-6.604, 0.78, 22.463], [-5.076, -1.601, 22.463], [-3.547, -3.982, 22.463], [-9.28, 0.1, 22.463], [-7.751, -2.281, 22.463], [-6.222, -4.662, 22.463], [-4.693, -7.043, 22.463], [-10.426, -2.961, 22.463], [-8.897, -5.342, 22.463], [-7.369, -7.723, 22.463], [-5.84, -10.104, 22.463], [-11.573, -6.022, 22.463], [-10.044, -8.403, 22.463], [-8.515, -10.784, 22.463]]}, "run_times": ["search of a film's placings with PET-MAD (184 atoms): 241 s on 16 vCPUs (AMD EPYC).", "r²SCAN+rVV10 relaxation of a slab, 5 runs (76 to 184 atoms): 42 to 637 s each on 16 vCPUs (AMD EPYC).", "r²SCAN+rVV10 levels of a slab (184 atoms): 149 s on 16 vCPUs (Intel Xeon)."]}